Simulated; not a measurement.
{"formula": "ScRhAu2", "space_group": "I4/mmm", "property": "band gap", "method": {"name": "HSE06, without phonons or spin–orbit coupling", "program": "dft", "known_error": "In our tests HSE06 closed several narrow gaps, of up to 0.3 eV, and an optical one of 0.75 eV. A zero can also be false where the real crystal has a lower symmetry."}, "values": {"band_gap_eV": 0.0, "band_gap_with_spin_orbit_eV": null}, "structure": {"cell": {"a": 3.918, "c": 8.668}, "sites": [["Sc", "2a", 0, 0, 0], ["Rh", "2b", 0, 0, 0.5], ["Au", "4d", 0, 0.5, 0.25]], "relaxed_in": "r²SCAN", "starting_structure": "a calculated one from the Alexandria database"}, "ground_state": {"method": "r²SCAN", "program": "dft", "energy_above_hull_meV_per_atom": 50, "band_gap_eV": 0.0, "band_gap_with_spin_orbit_eV": 0.0, "magnetic_order": "none"}, "notes_on_the_results": {"notes": ["HSE06 with spin–orbit coupling wasn't run, since so plain a metal would have no gap with it either.", "The remaining notes are on the crystal's structure and ground state.", "The crystal lies 50 meV per atom above another structure of this formula, one from OQMD in space group P4/mmm."]}, "run_times": {"this_property": ["HSE06 single point with band energies (4 atoms, 243 k-points, bands at 5 k-points): 15 s on 16 vCPUs (Intel Xeon)."]}}